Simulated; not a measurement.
{"property": "core-level binding energies and their shifts (XPS)", "surface": "bare W(110)", "species": "MoO2Cl2 (dichlorodioxomolybdenum), after a reaction on the surface. It is split into ClMoO2 (bonded to the surface's W) and Cl (bonded to the surface's W). Within the adsorbate 1 Mo–Cl bond opened.", "structure_from": "r²SCAN+rVV10 in our DFT code relaxed it, after a search with a learned potential. That search was for the whole adsorbate and met this product on the way, so other products may lie lower, and the barrier to it wasn't calculated. In that functional it lies at -5.47 eV from the clean slab and the free adsorbate.", "series": ["Core levels of the products of the adsorption of compounds of Mo on bare W(110), changing the ligands", "Core levels of the products of the adsorption of MoO2Cl2 on the close-packed faces of bare metals, changing the metal", "Core levels of the products of the adsorption of MoO2Cl2 on the metals, nitrides and oxides that meet in selective deposition, changing the surface"], "slab": "The slab was cut from the bulk crystal, with 4 atomic layers. The lowest 2 are held at the bulk's places. Here its cell has 64 W, Mo, 2 O and 2 Cl in all, on 1.13 nm², which makes 0.88 of the added species per nm².", "definition": "A binding energy is the energy that takes one electron out of that atom's core shell, with the other electrons relaxed and the nuclei held, as in the main line of an X-ray photoelectron spectrum (XPS). It counts from the Fermi level. For a shift from a gas, the clean face's work function is added. A shift is this line less the other, so that a positive one is a higher binding energy. Its initial-state part is the change in the depth of the shell's Kohn–Sham level without a hole, and its final-state part is the rest, which is negative where the hole is better screened. Satellites, multiplets and vibrations are left out.", "method": "Plane-wave PAW DFT in VASP 6.6.1, in r²SCAN, RPBE and PBEsol, all on that one structure, with a cutoff of 450 eV, real-space projectors, Gaussian smearing of 0.15 eV, a Γ-centred 3×3 mesh, and the Coulomb kernel cut off across the vacuum. The PAW files are W_sv_GW, Mo_sv, O and Cl_GW. Each energy is the difference of two self-consistent total energies, with and without the hole (ΔSCF). The hole is spherical and has no spin, and the rest of the core is frozen. The runs have no spin. The electron goes to the Fermi level. Our own classical correction, for a charge and its mirror image with the calculated dipole, takes out the repulsion of the hole's periodic images. Charges are Bader's, from critic2, and count the hole's own. They're only a rough guide to a shift, since a hole makes its atom's basin swell, and the border between two atoms of one element moves easily. So a species' gain of Bader electrons overstates what the hole draws from the slab, most of all where its atom is bonded to the surface. A bond here is a distance within about 0.4 Å of the sum of two covalent radii.", "scale": "The calculation gives only differences, so each functional is made to match one measured line of each element, which no shift depends on: Mo 3d5/2 at 227.9 eV from the Fermi level in molybdenum (as given by the X-Ray Data Booklet); Cl 2p3/2 at 207.39 eV in HCl gas (as given by Beach, 1985); O 1s at 539.9 eV in H2O gas (as given by Ozaki et al., 2016); W 4f7/2 at 31.4 eV from the Fermi level in tungsten (as given by the X-Ray Data Booklet).", "known_errors": "Our lab check was on faces of metals, clean and with atoms or small molecules. r²SCAN missed 19 measured shifts of the substrate's own top atoms by 0.07 eV on average, or 20% of their mean size (RPBE by 0.06 eV and PBEsol by 0.06 eV), and by 0.1 at most, and had the right sign in 15 of the 15 of 0.2 eV or more. It missed 34 binding energies by 0.20 eV on average, or 0.05% (RPBE by 0.26 eV and PBEsol by 0.27 eV), and by 0.7 at most. In a change of those from one species or surface to another it missed by 0.29 eV, or 23% of the changes' mean size. That met our own marks. It had no case like this one, with such a species on this sort of substrate, so these values' errors may be larger. A transition metal's own line in a compound is less sure: r²SCAN missed 6 measured shifts of Ti, Cr, Fe and Co between gases by 0.45 eV on average, or 18% (HSE06 by 0.30 eV). The scale of Mo is set in a metallic crystal, and carries over to other materials less well. On such scales r²SCAN's binding energies of gases were off from measurements by -0.1 to +0.1 eV for Sn, -1.2 to -0.3 eV for Ti, -1.1 to -0.3 eV for Cr, +0.3 to +0.4 eV for Fe and +0.2 to +0.9 eV for Co (at most 0.3%), and no other element was tested. A distance between such a line and another element's has that error too, and shifts between like compounds should be surer. On the molecules by which we chose the PAW files, r²SCAN's shifts differed on average from those of all-electron PySCF, whose whole core relaxes, by 0.17 eV for Mo (3%; 4 molecules; 0.04 eV in the final-state part alone), 0.09 eV for Cl (3%; 7 molecules; 0.03 eV in the final-state part alone), 0.03 eV for O (2%; 8 molecules; 0.05 eV in the final-state part alone) and 0.07 eV for W (1%; 4 molecules; 0.03 eV in the final-state part alone). In tests on Al, Cu or Ru, a line moved by 0.02 eV on average and 0.07 at most with the holes twice as far apart, at the same coverage (6 holes, in PBEsol); by 0.01 eV on average and 0.02 at most with a finer k-mesh (6 holes, in PBEsol); by 0.04 eV on average and 0.14 at most with a cutoff of 600 eV and exact projectors (6 holes, in r²SCAN). At the top of a tall species the holes' distance moved one by 0.11 eV. No thicker slab of a metal was tested. No shift of a surface species from a free molecule was checked against measurements, and such a one also has the error of the face's vacuum level. The lines are for this coverage, and include the field of the species in the other cells. In three PBEsol tests outside metals, a quarter of the coverage moved a line by 0.14 to 0.37 eV, or 14 to 27% of the species' change to the vacuum level. A line also depends on its structure: bonds 0.02 Å shorter moved one molecule's Hf 4f by 0.22 eV.", "substrate": {"about": "Its own lines are of a hole in a supercell of 64 atoms of the bulk crystal, at the slab's calculated lattice. The scales' crystals have lattices of their own, so even a pure metal's line can differ a little from the one that sets its scale.", "binding_energy_eV": {"W 4f7/2": {"r²SCAN": 31.39, "RPBE": 31.39, "PBEsol": 31.39}}, "clean_face's_work_function_eV": {"r²SCAN": 4.92, "RPBE": 4.68, "PBEsol": 4.92}, "work_function_with_the_species_in_r²SCAN_eV": 4.81}, "lines": [{"line": "Mo 3d5/2", "atom": "Mo1", "which_is": "Mo in ClMoO2, bonded to 2 O and Cl, and to 2 W of the surface", "atoms_like_it_with_itself": 1, "bond_lengths_ang": {"O": [1.86, 1.87], "Cl": [2.42], "surface W": [2.67, 3.04]}, "height_over_the_clean_face's_outermost_heavy_atom_ang": 2.1, "binding_energy_eV": {"r²SCAN": 228.55, "RPBE": 228.45, "PBEsol": 228.43}, "shifts": [{"from": "free MoO2Cl2's Mo bonded to 2 O and 2 Cl", "eV": {"r²SCAN": -6.14, "RPBE": -6.02, "PBEsol": -5.79}, "initial-state_part_in_r²SCAN_eV": -2.12, "final-state_part_in_r²SCAN_eV": -4.02}], "in_r²SCAN": {"bader_charge_without_and_with_the_hole_e": [1.27, 0.88], "species'_gain_of_bader_electrons_with_the_hole": 1.18, "correction_for_the_hole's_images_already_included_eV": 0.0}}, {"line": "Cl 2p3/2", "atom": "Cl2", "which_is": "Cl, bonded to 3 W of the surface", "atoms_like_it_with_itself": 1, "bond_lengths_ang": {"surface W": [2.5, 2.63, 2.64]}, "height_over_the_clean_face's_outermost_heavy_atom_ang": 2.0, "binding_energy_eV": {"r²SCAN": 199.55, "RPBE": 199.57, "PBEsol": 199.61}, "shifts": [{"from": "free MoO2Cl2's Cl bonded to Mo", "eV": {"r²SCAN": -2.08, "RPBE": -2.17, "PBEsol": -2.04}, "initial-state_part_in_r²SCAN_eV": 0.84, "final-state_part_in_r²SCAN_eV": -2.92}], "in_r²SCAN": {"bader_charge_without_and_with_the_hole_e": [-0.64, -0.12], "species'_gain_of_bader_electrons_with_the_hole": 0.56, "correction_for_the_hole's_images_already_included_eV": -0.01}}, {"line": "O 1s", "atom": "O3", "which_is": "O in ClMoO2, bonded to Mo, and to W of the surface", "atoms_like_it_with_itself": 2, "bond_lengths_ang": {"Mo": [1.87], "surface W": [1.96]}, "height_over_the_clean_face's_outermost_heavy_atom_ang": 2.1, "binding_energy_eV": {"r²SCAN": 529.97, "RPBE": 530.04, "PBEsol": 530.23}, "shifts": [{"from": "free MoO2Cl2's O bonded to Mo", "eV": {"r²SCAN": -3.51, "RPBE": -3.53, "PBEsol": -3.32}, "initial-state_part_in_r²SCAN_eV": -0.58, "final-state_part_in_r²SCAN_eV": -2.93}], "in_r²SCAN": {"bader_charge_without_and_with_the_hole_e": [-1.02, -0.71], "species'_gain_of_bader_electrons_with_the_hole": 0.81, "range_of_the_like_atoms'_initial-state_shifts_from_this_one_eV": [0.0, 0.12], "correction_for_the_hole's_images_already_included_eV": 0.0}}, {"line": "Cl 2p3/2", "atom": "Cl4", "which_is": "Cl in ClMoO2, bonded to Mo, and to W of the surface", "atoms_like_it_with_itself": 1, "bond_lengths_ang": {"Mo": [2.42], "surface W": [2.57]}, "height_over_the_clean_face's_outermost_heavy_atom_ang": 2.7, "binding_energy_eV": {"r²SCAN": 198.86, "RPBE": 198.91, "PBEsol": 198.94}, "shifts": [{"from": "free MoO2Cl2's Cl bonded to Mo", "eV": {"r²SCAN": -2.77, "RPBE": -2.83, "PBEsol": -2.71}, "initial-state_part_in_r²SCAN_eV": -0.14, "final-state_part_in_r²SCAN_eV": -2.63}], "in_r²SCAN": {"bader_charge_without_and_with_the_hole_e": [-0.62, -0.06], "species'_gain_of_bader_electrons_with_the_hole": 0.64, "correction_for_the_hole's_images_already_included_eV": -0.02}}, {"line": "W 4f7/2", "atom": "W5", "which_is": "surface W bonded to 10 W, and to Cl and Mo of the species", "atoms_like_it_with_itself": 2, "bond_lengths_ang": {"W": "2.66 to 3.33", "species Cl": [2.64], "species Mo": [2.67]}, "height_over_the_clean_face's_outermost_heavy_atom_ang": 0.0, "binding_energy_eV": {"r²SCAN": 31.14, "RPBE": 31.15, "PBEsol": 31.16}, "shifts": [{"from": "the substrate's own line", "eV": {"r²SCAN": -0.25, "RPBE": -0.24, "PBEsol": -0.23}, "initial-state_part_in_r²SCAN_eV": -0.12, "final-state_part_in_r²SCAN_eV": -0.13}], "in_r²SCAN": {"bader_charge_without_and_with_the_hole_e": [0.12, -0.47], "range_of_the_like_atoms'_initial-state_shifts_from_this_one_eV": [0.0, 0.29], "correction_for_the_hole's_images_already_included_eV": 0.0}}, {"line": "W 4f7/2", "atom": "W6", "which_is": "surface W bonded to 10 W, and to Cl of the species", "atoms_like_it_with_itself": 2, "bond_lengths_ang": {"W": "2.67 to 3.18", "species Cl": [2.5]}, "height_over_the_clean_face's_outermost_heavy_atom_ang": 0.0, "binding_energy_eV": {"r²SCAN": 31.21, "RPBE": 31.22, "PBEsol": 31.23}, "shifts": [{"from": "the substrate's own line", "eV": {"r²SCAN": -0.18, "RPBE": -0.17, "PBEsol": -0.16}, "initial-state_part_in_r²SCAN_eV": -0.04, "final-state_part_in_r²SCAN_eV": -0.14}], "in_r²SCAN": {"bader_charge_without_and_with_the_hole_e": [0.14, -0.43], "range_of_the_like_atoms'_initial-state_shifts_from_this_one_eV": [0.0, 0.1], "correction_for_the_hole's_images_already_included_eV": 0.0}}, {"line": "W 4f7/2", "atom": "W7", "which_is": "surface W bonded to 10 W, and to O of the species", "atoms_like_it_with_itself": 2, "bond_lengths_ang": {"W": "2.70 to 3.33", "species O": [1.95]}, "height_over_the_clean_face's_outermost_heavy_atom_ang": 0.1, "binding_energy_eV": {"r²SCAN": 31.49, "RPBE": 31.48, "PBEsol": 31.47}, "shifts": [{"from": "the substrate's own line", "eV": {"r²SCAN": 0.1, "RPBE": 0.08, "PBEsol": 0.08}, "initial-state_part_in_r²SCAN_eV": 0.17, "final-state_part_in_r²SCAN_eV": -0.07}], "in_r²SCAN": {"bader_charge_without_and_with_the_hole_e": [0.49, -0.1], "range_of_the_like_atoms'_initial-state_shifts_from_this_one_eV": [0.0, 0.21], "correction_for_the_hole's_images_already_included_eV": 0.0}}], "agreement_of_the_functionals": {"shifts_whose_sign_they_agree_on": 6, "shifts_whose_sign_they_disagree_on": 0, "other_shifts_within_0.1_eV_of_zero_in_one_or_more": 1, "their_mean_span": "0.12 eV, or 6% of the shifts' mean size"}, "clean_face's_top_atoms'_binding_energies_in_r²SCAN_eV": ["W bonded to 10 W, 0.0 Å deep: 31.16", "W bonded to 14 W, 2.2 Å deep: 31.40"], "structure": {"about": "In Å, with z along the outward normal. The atoms with lines are numbered, and the rest of the species and the slab's nearest atoms follow.", "cell_ang": [[10.951, 0.0, 0.0], [-3.65, 10.325, 0.0], [0.0, 0.0, 20.0]], "atoms": ["Mo1 0.00 0.00 0.00", "Cl2 -1.29 -2.92 -0.13", "O3 1.43 -1.21 0.05", "Cl4 -2.07 1.12 0.59", "W5 -1.04 -1.22 -2.14", "W6 -0.03 -3.84 -2.09", "W7 0.89 1.48 -1.96", "O 1.00 1.56 -0.01", "W 1.75 -1.23 -1.88", "W -1.90 1.33 -1.97", "W -2.83 -3.77 -2.08", "W -1.92 -2.53 -4.29", "W -0.99 -5.08 -4.25", "W -0.06 0.08 -4.25", "W 0.83 -2.51 -4.25", "W 0.84 -6.38 -2.11", "W 2.66 -3.78 -2.10", "W -0.07 4.00 -2.11", "W 3.61 1.39 -2.12", "W -3.78 -1.19 -2.12", "W 1.76 2.69 -4.29", "W -2.81 0.08 -4.26", "W 1.75 -5.08 -4.26", "W 2.69 3.99 -2.14", "W -1.88 -6.38 -2.11", "W -0.96 2.65 -4.24", "W 2.65 0.11 -4.25"]}, "run_times": ["the ground state of a slab in VASP, in PBEsol and then RPBE and then r²SCAN (69 atoms): 6,324 s on 16 vCPUs (AMD EPYC).", "a core hole of a slab in VASP, in PBEsol and then RPBE and then r²SCAN, 7 runs (69 atoms): 3,579 to 8,494 s each on 16 vCPUs (AMD EPYC)."]}